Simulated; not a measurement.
{"material": "amorphous SiO₂/largely crystalline HfO₂ with an oxide layer of 50% Gd and 50% Sc, at 3.6×10¹⁴ cations/cm²", "family": "thinner and thicker dipole layers between amorphous silica and largely crystalline hafnia", "design": {"dopant": "Gd", "codopant": "Sc", "share": 50, "cations": 4}, "added_cations_1e14_per_cm2": {"Gd": 1.81, "Sc": 1.81}, "method": "Learned potentials made this structure. NEP89 quenched the two films, and PET-MAD relaxed them, and then, with every mass set to 25 u, melted the middle of the stack at 5000 K, held it at 3200 K for 4.5 ps, cooled it to 1400 K in 9 ps and then to 100 K, and relaxed it. r²SCAN in VASP at 420 eV (PAW, Γ point, dipole correction) then relaxed it for up to 12 steps, towards 0.12 eV/Å. Atoms tagged 0 stayed where the potentials put them, and those tagged 2 moved as one body. A threshold shift is the vacuum step of a blank, which is the same stack with a layer of HfO₂, less this stack's. The learned potential is poor for open 4f shells, so it melted Y in place of Gd, and only the DFT relaxation tells the two apart. There Gd is trivalent, with its 4f electrons held in the core, so their levels are left out of the gap. Our DFT code has no PAW file of Eu, Gd or Yb with 4f in the core, so VASP calculated these cells. The undoped ones are our DFT code's. The blank's layer has as many cations as this one. What HSE06 adds to the blank is taken from a blank with eight. No cell was tested for whether bonds still join the silica to the hafnia.", "check_against_measurements": "At this dose the method failed its check. With La, Al and Y, mean shifts from the blank were 0.165 V off, where predicting no shift gives 0.166, though the three came out in the measured order. From the stack with no layer, which wasn't the check's zero, they were 0.05 V off. The measured values were interpolated or scaled from other doses, and the other elements and quantities are unchecked at this one. Measured with Gd alone, in other stacks: about −0.35 V from a cap of unknown dose, though +0.11 V without the gate's silicon overlayer (Caraveo-Frescas et al., Applied Physics Letters, 2012). Measured with Sc alone, in other stacks: −0.05 V for a whole film of its oxide, with fixed charge taken out (Adachi et al., ECS Transactions 11(4), 157, 2007).", "limits": "There is no silicon channel, gate metal or fixed charge, and the layer was put at the interface by hand. The potentials have no explicit long-range electrostatics. PET-MAD's energies favour large dipoles more than r²SCAN's do, so it probably exaggerates differences between layers. The slab's free faces can set its gap. The melt's height is fixed by an assumed volume for each oxide, which the added thickness mostly repeats.", "note": "This is one small glass. Its step scatters from glass to glass by 0.6 to 1.2 V, depending on the layer, so only the mean of many is a prediction. A state's shares are of its weight inside VASP's PAW spheres, and another division would give other shares.", "zero_of_the_shifts": "The blank only adds HfO₂ to HfO₂, which should shift nothing, yet its vacuum step lies 0.21 ± 0.05 V from that of the stack with no layer, for an unknown cause. So the zero of these shifts is unsure by about that much, and those from the blank were mostly more negative than the measured ones. This layer's mean shift is negative from the blank and positive from the stack with no layer, so the calculation doesn't show which way it moves a threshold.", "threshold_shift_of_all_cells_V": {"mean": -0.132, "standard_error": 0.083, "cells": 128, "mean_from_the_stack_with_no_layer": 0.081}, "r2SCAN": {"vacuum_step_hafnia_less_silica_eV": -1.809, "slab_gap_eV": 3.943, "highest_filled_state_shares": {"O": 0.92, "Si": 0.01, "Hf": 0.05, "Gd": 0.02, "Sc": 0.0}, "lowest_empty_state_shares": {"O": 0.14, "Si": 0.0, "Hf": 0.86, "Gd": 0.0, "Sc": 0.0}, "threshold_shift_V": -0.077, "largest_force_left_eV_per_angstrom": 0.17, "dopants": {"Gd": {"effective_coordination_number": 5.66, "oxygen_bond_angstrom": 2.28, "share_of_its_oxygens_on_Si": 0.36, "share_of_its_oxygens_on_Hf": 0.73}, "Sc": {"effective_coordination_number": 4.38, "oxygen_bond_angstrom": 2.043, "share_of_its_oxygens_on_Si": 1.0, "share_of_its_oxygens_on_Hf": 0.22}}, "Si_O_Si_bridges": 39, "oxygens_on_one_Si": 17, "O_O_bonds": 0}, "structure_from_the_learned_potentials": {"cell_angstrom": [10.5, 10.5, 29.0], "elements": "O O Si O Si Si Si O O O O Si O O O O O O O Si O Si O Si O Si Si O O Si O Si O O O O O Si O O Si O Si Si O O Si O O O O Si Si O O O Si O Si O O O O O O O O Si O Si Si O Hf O O Hf O Hf O O Hf O Hf O O O O O Hf Hf O O Hf O O O O Hf O O Hf O O O O O O O Hf Hf O O O O Hf O Hf O Hf Hf O O Hf Hf Hf O O Hf O O Hf O Hf O O O O Hf O Hf O O O O O O Gd O Sc Gd O Sc O O", "tags": "0111000110110110100101010110110110111100010001011111101100011000100111012211111112222121122112112121121111221221212222211222112122222111221121211111111111", "positions_angstrom": [[1.367, 3.552, 9.518], [0.581, 5.747, 10.897], [5.68, 4.402, 10.733], [2.022, 4.496, 15.137], [2.68, 0.043, 7.723], [1.785, 3.06, 8.022], [7.221, 2.867, 6.407], [5.042, 3.441, 14.296], [7.442, 8.046, 11.328], [1.906, 1.447, 7.955], [4.731, 0.705, 13.696], [3.617, 7.818, 12.775], [5.672, 4.278, 9.11], [8.691, 8.259, 16.477], [3.152, 6.893, 17.702], [3.459, 10.0, 9.069], [0.032, 2.676, 14.984], [0.466, 3.497, 7.096], [2.461, 7.602, 9.048], [8.996, 2.352, 15.479], [6.526, 1.433, 6.005], [1.228, 9.546, 14.105], [8.234, 2.994, 7.759], [7.554, 9.642, 11.072], [9.153, 5.465, 7.029], [7.109, 6.688, 12.102], [5.764, 9.954, 13.552], [6.089, 9.77, 7.239], [6.53, 10.294, 12.13], [4.402, 1.962, 14.671], [8.081, 5.749, 9.347], [10.454, 9.433, 11.36], [7.85, 2.876, 14.458], [5.876, 3.805, 6.62], [8.9, 0.764, 15.886], [9.047, 10.219, 11.315], [5.935, 5.942, 11.276], [0.773, 4.1, 10.88], [10.291, 7.312, 8.342], [7.688, 7.738, 7.817], [4.943, 3.433, 7.93], [4.939, 8.518, 13.356], [8.811, 6.591, 8.15], [9.366, 3.856, 6.877], [3.839, 0.305, 6.575], [3.607, 8.26, 11.211], [5.399, 0.698, 6.972], [1.603, 3.691, 12.16], [6.583, 9.634, 14.872], [6.6, 9.065, 17.627], [10.131, 7.946, 11.886], [10.194, 6.383, 12.087], [8.408, 4.62, 10.531], [5.242, 8.067, 9.029], [7.157, 3.744, 10.996], [0.021, 4.143, 17.845], [3.756, 8.474, 9.601], [8.5, 3.417, 5.487], [6.584, 8.789, 8.407], [4.416, 3.792, 11.446], [8.598, 5.791, 11.793], [1.533, 9.385, 7.426], [3.312, 3.668, 7.72], [7.314, 9.8, 9.456], [9.823, 6.481, 18.61], [0.505, 9.265, 9.819], [5.182, 1.82, 8.162], [10.259, 8.079, 16.238], [9.684, 3.68, 10.681], [1.61, 2.914, 15.313], [1.046, 8.33, 8.605], [0.822, 10.095, 12.602], [8.481, 9.656, 21.978], [4.983, 0.592, 23.506], [7.016, 6.674, 13.654], [1.445, 0.412, 17.484], [10.003, 0.997, 18.36], [6.649, 4.039, 15.627], [8.524, 9.122, 19.635], [4.989, 9.455, 19.817], [10.438, 2.777, 19.296], [10.229, 5.524, 21.697], [1.477, 4.405, 21.983], [3.231, 0.268, 21.694], [3.23, 5.516, 21.688], [1.451, 9.461, 19.863], [10.231, 0.273, 21.686], [1.731, 1.674, 19.231], [1.476, 5.644, 18.158], [6.731, 6.992, 23.079], [1.479, 0.59, 23.507], [0.13, 5.934, 13.528], [3.2, 8.276, 19.274], [1.477, 3.032, 23.457], [1.896, 2.214, 16.742], [6.276, 3.932, 17.686], [4.976, 3.034, 23.461], [8.558, 5.048, 17.84], [3.229, 2.99, 21.501], [1.574, 6.963, 19.653], [6.548, 2.777, 19.318], [8.478, 5.844, 23.513], [0.675, 6.732, 16.422], [1.453, 4.197, 19.902], [7.036, 6.334, 18.512], [3.092, 9.816, 17.831], [10.23, 8.247, 21.5], [6.73, 8.245, 21.496], [6.576, 8.08, 19.389], [10.231, 6.994, 23.085], [4.98, 5.842, 23.502], [8.466, 3.76, 19.647], [10.231, 2.997, 21.499], [3.168, 4.388, 17.983], [3.231, 6.989, 23.075], [3.23, 8.241, 21.492], [10.232, 1.74, 23.081], [6.732, 0.273, 21.689], [6.731, 1.738, 23.084], [3.222, 2.994, 19.418], [4.853, 1.671, 16.168], [8.482, 0.59, 23.507], [1.48, 9.655, 21.978], [3.231, 1.739, 23.085], [10.398, 8.19, 19.461], [2.796, 2.29, 14.297], [8.48, 8.286, 23.452], [4.861, 5.584, 18.054], [4.98, 8.284, 23.45], [8.482, 3.032, 23.454], [4.98, 4.401, 21.982], [6.731, 5.52, 21.69], [8.481, 4.407, 21.984], [0.102, 8.498, 14.707], [4.839, 6.999, 19.532], [8.428, 3.17, 16.796], [1.483, 8.284, 23.451], [4.982, 9.655, 21.978], [5.012, 4.216, 19.884], [8.489, 10.287, 17.533], [1.482, 5.843, 23.508], [1.565, 10.458, 15.368], [6.725, 2.994, 21.503], [7.966, 5.54, 15.995], [2.385, 8.402, 13.736], [7.188, 1.076, 18.411], [6.774, 7.516, 15.603], [3.342, 6.245, 13.149], [1.642, 6.355, 14.596], [5.127, 0.211, 17.71], [5.368, 5.813, 16.132], [3.338, 4.122, 13.033], [0.173, 9.132, 17.484], [4.767, 1.753, 19.205]]}, "structure_after_r2SCAN": {"cell_angstrom": [10.5, 10.5, 29.0], "elements": "O O Si O Si Si Si O O O O Si O O O O O O O Si O Si O Si O Si Si O O Si O Si O O O O O Si O O Si O Si Si O O Si O O O O Si Si O O O Si O Si O O O O O O O O Si O Si Si O Hf O O Hf O Hf O O Hf O Hf O O O O O Hf Hf O O Hf O O O O Hf O O Hf O O O O O O O Hf Hf O O O O Hf O Hf O Hf Hf O O Hf Hf Hf O O Hf O O Hf O Hf O O O O Hf O Hf O O O O O O Gd O Sc Gd O Sc O O", "tags": "0111000110110110100101010110110110111100010001011111101100011000100111012211111112222121122112112121121111221221212222211222112122222111221121211111111111", "positions_angstrom": [[1.367, 3.552, 9.518], [0.539, 5.803, 10.829], [5.656, 4.473, 10.709], [2.038, 4.722, 15.175], [2.68, 0.043, 7.723], [1.785, 3.06, 8.022], [7.221, 2.867, 6.407], [5.124, 3.727, 13.977], [7.433, 8.147, 11.416], [1.906, 1.447, 7.955], [4.712, 0.944, 13.553], [3.668, 7.998, 12.768], [5.672, 4.278, 9.11], [8.732, 8.501, 16.265], [3.24, 7.094, 17.453], [3.459, 10.0, 9.069], [0.125, 2.845, 14.891], [0.466, 3.497, 7.096], [2.461, 7.602, 9.048], [9.052, 2.56, 15.282], [6.526, 1.433, 6.005], [1.294, 9.771, 14.004], [8.234, 2.994, 7.759], [7.566, 9.724, 11.066], [9.153, 5.465, 7.029], [7.084, 6.738, 12.074], [5.749, 10.188, 13.49], [6.089, 9.77, 7.239], [6.57, 10.46, 12.097], [4.517, 2.279, 14.461], [8.081, 5.749, 9.347], [10.466, 9.511, 11.332], [7.946, 3.129, 14.234], [5.876, 3.805, 6.62], [8.902, 0.969, 15.664], [9.06, 10.292, 11.293], [5.93, 6.03, 11.189], [0.748, 4.151, 10.85], [10.291, 7.312, 8.342], [7.688, 7.738, 7.817], [4.943, 3.433, 7.93], [5.005, 8.704, 13.31], [8.811, 6.591, 8.15], [9.366, 3.856, 6.877], [3.839, 0.305, 6.575], [3.62, 8.362, 11.202], [5.399, 0.698, 6.972], [1.563, 3.798, 12.153], [6.446, 9.947, 14.906], [6.697, 9.296, 17.435], [10.148, 8.031, 11.886], [10.196, 6.462, 12.044], [8.384, 4.656, 10.56], [5.242, 8.067, 9.029], [7.119, 3.813, 11.052], [0.085, 4.37, 17.614], [3.756, 8.474, 9.601], [8.5, 3.417, 5.487], [6.584, 8.789, 8.407], [4.318, 3.917, 11.32], [8.593, 5.874, 11.778], [1.533, 9.385, 7.426], [3.312, 3.668, 7.72], [7.314, 9.8, 9.456], [9.823, 6.685, 18.442], [0.505, 9.265, 9.819], [5.182, 1.82, 8.162], [10.295, 8.304, 16.071], [9.662, 3.716, 10.684], [1.679, 3.123, 15.272], [1.046, 8.33, 8.605], [0.886, 10.245, 12.482], [8.557, 9.865, 21.7], [5.059, 0.8, 23.227], [6.895, 6.632, 13.613], [1.508, 0.581, 17.413], [10.057, 1.236, 18.133], [6.71, 4.261, 15.391], [8.598, 9.353, 19.408], [5.063, 9.664, 19.565], [10.498, 3.002, 19.057], [10.304, 5.733, 21.418], [1.552, 4.614, 21.704], [3.307, 0.477, 21.415], [3.305, 5.724, 21.409], [1.521, 9.687, 19.57], [10.307, 0.482, 21.407], [1.761, 1.873, 19.108], [1.569, 5.819, 17.936], [6.807, 7.2, 22.8], [1.555, 0.799, 23.228], [0.177, 6.039, 13.479], [3.288, 8.476, 19.009], [1.552, 3.241, 23.178], [2.024, 2.39, 16.68], [6.417, 4.194, 17.49], [5.052, 3.242, 23.182], [8.604, 5.248, 17.621], [3.304, 3.198, 21.222], [1.646, 7.19, 19.375], [6.615, 2.976, 19.063], [8.554, 6.053, 23.234], [0.702, 6.972, 16.311], [1.532, 4.414, 19.636], [7.074, 6.599, 18.208], [3.191, 10.007, 17.587], [10.305, 8.456, 21.221], [6.806, 8.454, 21.217], [6.64, 8.31, 19.154], [10.306, 7.203, 22.806], [5.056, 6.051, 23.223], [8.535, 3.972, 19.417], [10.307, 3.206, 21.22], [3.254, 4.599, 17.771], [3.307, 7.198, 22.796], [3.306, 8.45, 21.213], [10.307, 1.949, 22.802], [6.808, 0.481, 21.41], [6.807, 1.947, 22.805], [3.284, 3.163, 19.148], [5.159, 2.137, 15.917], [8.557, 0.799, 23.228], [1.556, 9.864, 21.699], [3.306, 1.947, 22.806], [10.459, 8.373, 19.216], [2.886, 2.573, 14.238], [8.555, 8.494, 23.173], [4.946, 5.775, 17.864], [5.055, 8.492, 23.171], [8.558, 3.241, 23.175], [5.055, 4.609, 21.703], [6.807, 5.729, 21.412], [8.556, 4.616, 21.705], [0.171, 8.694, 14.55], [4.914, 7.216, 19.297], [8.493, 3.382, 16.592], [1.558, 8.493, 23.172], [5.057, 9.863, 21.699], [5.072, 4.408, 19.63], [8.554, 10.513, 17.329], [1.558, 6.052, 23.229], [1.585, 10.705, 15.256], [6.801, 3.202, 21.224], [8.046, 5.753, 15.8], [2.471, 8.634, 13.707], [7.265, 1.306, 18.166], [6.77, 7.699, 15.518], [3.361, 6.438, 13.125], [1.681, 6.561, 14.538], [5.217, 0.433, 17.32], [5.402, 5.954, 15.936], [3.319, 4.344, 12.922], [0.207, 9.364, 17.296], [4.836, 1.976, 18.869]]}, "run_times": ["melt and quench of 2 cells with the learned potential PET-MAD, 64 runs (154 atoms): 2,725 to 5,747 s each on 4 vCPUs (AMD EPYC, Intel Xeon).", "r²SCAN relaxation in VASP, 128 runs (154 atoms): 889 to 4,118 s each on 16 vCPUs (AMD EPYC, Intel Xeon).", "HSE06 single point in VASP, 4 runs (154 atoms): 1,072 to 1,148 s each on 16 vCPUs (AMD EPYC, Intel Xeon)."]}